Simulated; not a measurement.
{"formula": "La2Cu3GaSn4", "space_group": "P-4m2", "property": "relaxed structure and formation energy", "method": {"name": "r²SCAN", "program": "dft", "known_error": "On alloys and other crystals with few anions or none in our tests, it missed measured formation enthalpies by 0.05 eV per atom and volumes by 1.5% on average. Its competing phases and elements may have used any of our builds. Put on one zero, their energies agreed within 0.13 meV per atom in nine of ten, but about one magnetic run in fifty ended in another state."}, "notes": ["A learned potential took the relaxation's first steps, and DFT finished it. No distortion of lower symmetry was looked for, except any that an order of spins or orbitals brings, so the crystal may be unstable against one.", "The values with spin–orbit coupling rest on a further run, with no atom moved. All the others leave it out.", "The hull is built from a list of measured and predicted phases of these elements, in the same method. Most of those were relaxed by a learned potential and then loosely by DFT, which in a few left the potential's cell as it was.", "In our tests the cohesive energies of 22 transition metals missed by 0.4 eV per atom on average, and a compound carries its elements' errors in proportion.", "The states at the Fermi level are averaged over about 0.1 eV.", "A label such as Cu1 counts that element's sites, in the structure's order.", "The formation energy is relative to double hcp La, fcc Cu, α-Ga and grey Sn.", "Our list of phases has no other structure of this formula, so none was compared.", "r²SCAN puts grey tin, the reference for Sn, about 0.1 eV per atom too far below white tin, the metal (against the real difference in Mehl et al., arXiv:2010.07168). So a metal's formation energy can be about 0.1 eV too high for each Sn atom, as our fit to measured intermetallics also finds, with a wide scatter. That changes its energy above the hull only where elemental Sn is a competing phase."], "structure": {"cell": {"a": 4.518, "c": 10.827}, "sites": [["La", "2g", 0, 0.5, 0.2474], ["Cu", "1a", 0, 0, 0], ["Cu", "2g", 0, 0.5, 0.6302], ["Ga", "1b", 0.5, 0.5, 0], ["Sn", "1c", 0.5, 0.5, 0.5], ["Sn", "1d", 0, 0, 0.5], ["Sn", "2g", 0, 0.5, 0.8633]], "relaxed_in": "r²SCAN", "before_relaxation": {"source": "a calculated one from the Alexandria database", "space_group": "P-4m2", "cell": {"a": 4.602, "c": 10.682}, "sites": [["La", "2g", 0, 0.5, 0.2466], ["Cu", "1a", 0, 0, 0], ["Cu", "2g", 0, 0.5, 0.6274], ["Ga", "1b", 0.5, 0.5, 0], ["Sn", "1c", 0.5, 0.5, 0.5], ["Sn", "1d", 0, 0, 0.5], ["Sn", "2g", 0, 0.5, 0.8645]]}}, "values": {"formation_energy_eV_per_atom": -0.481, "energy_above_hull_meV_per_atom": 32, "cohesive_energy_eV_per_atom": 4.02, "band_gap_eV": 0.0, "states_at_fermi_level_per_eV_per_atom": 0.24, "unenhanced_sommerfeld_coefficient_mJ_per_K2_per_mol_of_atoms": 0.57, "density_g_per_cm3": 7.61, "volume_Å3_per_atom": 22.1, "magnetic_order": "none", "formation_energy_with_spin_orbit_eV_per_atom": -0.481, "band_gap_with_spin_orbit_eV": 0.0, "states_at_fermi_level_with_spin_orbit_per_eV_per_atom": 0.24, "dimensions_of_bonding": 3, "is_polar": false, "nearest_neighbours_Å": {"Cu–Sn": 2.52, "Ga–Sn": 2.7, "La–Sn": 3.41}, "neighbours": {"La": "8 Sn (4 at 3.41 and 4 at 3.55 Å), 6 Cu (4 at 3.46 and 2 at 3.50 Å) and 2 Ga at 3.50 Å [1 more Sn at 4.16 Å]", "Cu1": "4 Sn at 2.70 Å, 4 Ga at 3.19 Å and 4 La at 3.50 Å", "Cu2": "5 Sn (1 at 2.52 and 4 at 2.66 Å) and 4 La at 3.46 Å", "Ga": "4 Sn at 2.70 Å, 4 Cu at 3.19 Å and 4 La at 3.50 Å", "Sn1 and Sn2": "4 Cu at 2.66 Å, 4 Sn at 3.19 Å and 4 La at 3.55 Å [distorted cuboctahedron]", "Sn3": "3 Cu (1 at 2.52 and 2 at 2.70 Å), 2 Ga at 2.70 Å and 4 La at 3.41 Å"}, "lowest_mixture_of_other_formulas": [{"formula": "LaCu2Sn2", "space_group": "P4/nmm", "share_of_atoms": 0.611, "formation_energy_eV_per_atom": -0.501, "structure_is_from": "the Materials Project"}, {"formula": "La2CuSn6", "space_group": "Amm2", "share_of_atoms": 0.2, "formation_energy_eV_per_atom": -0.526, "structure_is_from": "Alexandria"}, {"formula": "LaCuGa3", "space_group": "I4mm", "share_of_atoms": 0.167, "formation_energy_eV_per_atom": -0.608}, {"formula": "Sn", "share_of_atoms": 0.022}], "energy_above_that_mixture_meV_per_atom": 32}, "notes_on_the_results": {"notes": ["No lower state came from starting with parallel spins.", "It has no gap, as the valence and conduction bands overlap, by at least 0.55 eV.", "With spin–orbit coupling it has no gap, as the valence and conduction bands overlap by at least 0.39 eV. Without it there is none, as they overlap by at least 0.55 eV. The two overlaps come from different k-points, so a change in them needn't all be the coupling's."]}, "run_times": {"relaxation_and_ground_state": ["The learned potential PET-MAD, first guess at the structure, which DFT may not use (10 atoms): 10 s on 4 vCPUs (AMD EPYC).", "r²SCAN single point, 5 runs (10 atoms): from 16 s (144 k-points, light settings) to 32 s (384 k-points) on 4 vCPUs, summing to 1.9 min.", "r²SCAN relaxation (10 atoms, 192 k-points, 6 steps): 13 s on 16 vCPUs (AMD EPYC).", "r²SCAN single point with band energies, 2 runs (10 atoms, 196 k-points): 17 s (bands at 121 k-points) and 27 s (bands at 334 k-points) on 16 vCPUs (AMD EPYC).", "r²SCAN single point with band energies, 2 runs (10 atoms, 196 k-points): 20 s (bands at 17 k-points) and 25 s (bands at 16 k-points) on 4 vCPUs (AMD EPYC).", "r²SCAN single point with density of states (10 atoms, 147 k-points, 1,176-point k-mesh for the density of states): 18 s on 16 vCPUs (AMD EPYC).", "r²SCAN+SOC single point with density of states (10 atoms, 147 k-points, 1,176-point k-mesh for the density of states): 50 s on 16 vCPUs (AMD EPYC).", "r²SCAN+SOC single point with band energies (10 atoms, 147 k-points, bands at 12 k-points): 19 s on 16 vCPUs (AMD EPYC).", "Together these used 50 vCPU-minutes."]}}